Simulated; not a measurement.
{"formula": "TaNbMo2", "space_group": "Fm-3m", "property": "relaxed structure and formation energy", "method": {"name": "r²SCAN", "program": "dft", "known_error": "On alloys and other crystals with few anions or none in our tests, it missed measured formation enthalpies by 0.05 eV per atom and volumes by 1.5% on average. Its competing phases and elements may have used any of our builds. Put on one zero, their energies agreed within 0.13 meV per atom in nine of ten, but about one magnetic run in fifty ended in another state."}, "notes": ["A learned potential took the relaxation's first steps, and DFT finished it. No distortion of lower symmetry was looked for, except any that an order of spins or orbitals brings, so the crystal may be unstable against one.", "The values with spin–orbit coupling rest on a further run, with no atom moved. All the others leave it out.", "The hull is built from a list of measured and predicted phases of these elements, in the same method. Most of those were relaxed by a learned potential and then loosely by DFT, which in a few left the potential's cell as it was.", "In our tests the cohesive energies of 22 transition metals missed by 0.4 eV per atom on average, and a compound carries its elements' errors in proportion.", "The states at the Fermi level are averaged over about 0.1 eV.", "The formation energy is relative to bcc Ta, bcc Nb and bcc Mo."], "caution": "Some of these results are doubtful; see the notes after them.", "values": {"formation_energy_eV_per_atom": -0.164, "energy_above_hull_meV_per_atom": 3, "cohesive_energy_eV_per_atom": 6.58, "band_gap_eV": 0.0, "states_at_fermi_level_per_eV_per_atom": 0.54, "unenhanced_sommerfeld_coefficient_mJ_per_K2_per_mol_of_atoms": 1.27, "density_g_per_cm3": 11.61, "volume_Å3_per_atom": 16.65, "magnetic_order": "none", "formation_energy_with_spin_orbit_eV_per_atom": -0.166, "band_gap_with_spin_orbit_eV": 0.0, "states_at_fermi_level_with_spin_orbit_per_eV_per_atom": 0.52, "dimensions_of_bonding": 3, "is_polar": false, "nearest_neighbours_Å": {"Nb–Mo": 2.79, "Ta–Mo": 2.79}, "neighbours": {"Ta": "8 Mo at 2.79 Å and 6 Nb at 3.22 Å", "Nb": "8 Mo at 2.79 Å and 6 Ta at 3.22 Å", "Mo": "4 Nb at 2.79 Å, 4 Ta at 2.79 Å and 6 Mo at 3.22 Å"}, "lowest_mixture_of_other_formulas": [{"formula": "Ta2Nb3Mo4", "space_group": "P-3m1", "share_of_atoms": 0.482, "formation_energy_eV_per_atom": -0.156, "structure_is_by_analogy": true}, {"formula": "Ta2Mo3", "space_group": "I4/mmm", "share_of_atoms": 0.357, "formation_energy_eV_per_atom": -0.199, "structure_is_from": "Alexandria"}, {"formula": "Nb5Mo4", "space_group": "P-3m1", "share_of_atoms": 0.161, "formation_energy_eV_per_atom": -0.125, "structure_is_by_analogy": true}], "energy_above_that_mixture_meV_per_atom": 3}, "structure": {"cell": {"a": 6.435}, "sites": [["Ta", "4a", 0, 0, 0], ["Nb", "4b", 0.5, 0.5, 0.5], ["Mo", "8c", 0.25, 0.25, 0.25]], "relaxed_in": "r²SCAN", "before_relaxation": {"source": "a calculated one from the Alexandria database", "space_group": "Fm-3m", "cell": {"a": 6.461}, "sites": [["Ta", "4a", 0, 0, 0], ["Nb", "4b", 0.5, 0.5, 0.5], ["Mo", "8c", 0.25, 0.25, 0.25]]}}, "notes_on_the_results": {"notes": ["Another structure of this formula, one from OQMD in space group P4/mmm, lies 1 meV per atom below the crystal, which counts as a tie, and has nearly the same volume.", "No lower state came from starting with parallel spins."]}, "run_times": {"relaxation_and_ground_state": ["The learned potential PET-MAD, first guess at the structure, which DFT may not use (4 atoms): 14 s on 4 vCPUs (AMD EPYC).", "r²SCAN single point, 4 runs (4 atoms): from 4 s (8×8×8 k-mesh, light settings) to 6 s (8×8×8 k-mesh, spin-polarised, light settings) on 4 vCPUs (AMD EPYC), summing to 21 s.", "r²SCAN relaxation, 2 runs (4 atoms): 6 s (8×8×8 k-mesh, 5 steps) and 12 s (15×15×15 k-mesh, 4 steps) on 4 vCPUs (AMD EPYC).", "r²SCAN single point with band energies (4 atoms, 9×9×9 k-mesh, bands at 132 k-points): 7 s on 4 vCPUs (Intel Xeon).", "r²SCAN single point with density of states (4 atoms, 13×13×13 k-mesh): 7 s on 4 vCPUs (AMD EPYC).", "r²SCAN+SOC single point with density of states (4 atoms, 13×13×13 k-mesh): 10 s on 16 vCPUs (AMD EPYC).", "Together these used 7.1 vCPU-minutes."]}}